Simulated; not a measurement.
{"material": "amorphous Al₅₄Hf₄₆ oxide", "family": "amorphous high-κ oxides", "design": {"base": "Al", "second": "Hf", "second_percent": 46, "third": null, "third_percent": 0, "fourth": null, "fourth_percent": 0, "nitrogen": 0}, "nominal_atomic_percent": {"Al": 19.78, "Hf": 16.85, "O": 63.37}, "method": "One cell of this glass, which learned potentials quenched from the melt and DFT then relaxed. One cell's values scatter about the glass's. Springs kept the hot anions from pairing. So fast a quench leaves more disorder than a real glass has, and the composition may really crystallise or unmix. VASP then calculated the cells in r²SCAN+rVV10 at one k-point, without spin. A cell counts as relaxed if no force is over 0.15 eV/Å. A learned potential proposes how the ions follow a strain or a field, and directions in which it slides are pinned. That can leave one cell's modulus a fifth too high. The moduli are Voigt's averages, an upper bound. Neighbours are counted within 1.32 times the cation's usual distance to its three nearest anions, and their means are over the cations. The mean bond length averages each kind of bond's median. The formation energy is from the elements' crystals and molecules, whose runs had their own cutoff and k-meshes, with no correction. The electrons' responses are plain r²SCAN's. The spectrum is of independent electrons on a finer mesh, with the empty bands raised by HSE06's shift. Tauc's line is fitted where α is 30,000 to 200,000 per cm, and no gap is given where it ends well below the cells' lowest transitions. The index is at 633 nm, from ε∞ in a finite field, with that spectrum's dispersion.", "check_against_measurements": {"summary": "Against measurements on dense films and bulk glasses of oxides and oxynitrides, this method's mean error, and its root-mean-square error in a change, were: density 1% low and 5% (45 cases); Young's modulus 18% low and 21% (29 cases); index 1% high and 3% (34 cases); dielectric constant κ 3% low and 37% (76 cases); Tauc gap 13% low and 23% (31 cases, and 1 with no value). Over amorphous materials of all sorts, they were 1% high and 2% for 50 bond lengths, and 1% high and 13% for 53 coordination numbers. No formation energy or thermal conductivity was compared.", "properties": {"density": {"bar": "met", "least_change_taken_as_resolved": "12%"}, "Young's modulus": {"bar": "missed, with an error in a change of 21% (23% among films), against a bar of 11% and 64% for predicting no change", "least_change_taken_as_resolved": "26%"}, "refractive index": {"bar": "missed, with an error in a change of 4.1% among films, against a bar of 3.5% and 19% for predicting no change", "least_change_taken_as_resolved": "7%"}, "dielectric constant κ": {"bar": "missed, with an error in a change of 37% (45% among films), against a bar of 15% and 90% for predicting no change", "least_change_taken_as_resolved": "57%"}, "Tauc gap": {"bar": "missed, with an error in a change of 23%, against a bar of 9% and 39% for predicting no change", "least_change_taken_as_resolved": "26%"}, "mean bond length": {"bar": "missed, with an error in a change of 2.7% among films, against a bar of 2% and 22% for predicting no change", "least_change_taken_as_resolved": "4%"}, "mean coordination number": {"bar": "missed, with an error in a change of 13% (15% among films), against a bar of 10% and 69% for predicting no change", "least_change_taken_as_resolved": "17%"}}}, "atoms_in_the_cell": {"Al": 20, "Hf": 17, "O": 64}, "density_g_per_cm3": 6.627, "youngs_modulus_gpa": 169.443, "mean_coordination": 5.676, "mean_bond_length_angstrom": 1.983, "formation_energy_ev_per_atom": -3.462, "static_dielectric_constant": 13.886, "refractive_index": 1.903, "tauc_gap_ev": 5.763, "bulk_modulus_gpa": 131.953, "shear_modulus_gpa": 65.881, "electronic_dielectric_constant": 3.54, "hse06_gap_between_levels_at_gamma_ev": 5.583, "failures": [], "structure_from_the_learned_potential": {"cubic_cell_side_angstrom": 10.575, "positions_angstrom": {"Al": [[4.364, 2.268, 7.108], [9.794, 1.088, 9.463], [3.007, 8.53, 8.491], [1.25, 2.984, 1.779], [8.481, 5.929, 9.196], [8.742, 8.792, 7.828], [2.741, 1.109, 5.417], [2.413, 4.924, 3.353], [5.267, 9.003, 10.465], [0.767, 9.608, 6.41], [6.99, 6.465, 1.172], [4.357, 2.455, 1.811], [5.533, 4.662, 3.472], [1.432, 2.379, 7.293], [0.346, 9.161, 9.598], [9.308, 3.247, 7.724], [0.442, 4.005, 9.901], [4.263, 6.879, 2.53], [7.978, 6.298, 4.195], [5.342, 6.558, 8.471]], "Hf": [[6.459, 1.775, 9.787], [8.333, 9.535, 0.663], [0.215, 7.181, 4.728], [9.486, 3.385, 4.676], [0.789, 0.047, 2.857], [8.594, 1.973, 2.078], [1.313, 7.398, 1.215], [6.327, 4.613, 6.639], [3.904, 9.787, 2.77], [8.45, 9.769, 4.615], [9.657, 5.226, 1.875], [2.638, 1.036, 10.274], [6.064, 1.49, 4.586], [3.37, 7.133, 5.667], [3.522, 4.094, 9.427], [0.81, 6.484, 8.289], [5.556, 9.866, 7.157]], "O": [[1.686, 8.434, 5.43], [4.147, 8.042, 3.923], [4.064, 5.434, 4.008], [3.526, 9.935, 9.667], [1.09, 8.898, 7.969], [5.038, 3.68, 8.076], [7.054, 8.692, 7.637], [8.26, 2.089, 8.789], [10.199, 8.747, 0.661], [6.986, 2.286, 1.029], [8.301, 10.233, 2.552], [4.603, 2.719, 0.017], [5.485, 2.95, 3.101], [9.67, 4.725, 8.697], [9.208, 9.93, 9.131], [5.444, 1.059, 8.124], [10.572, 3.024, 6.348], [6.976, 5.776, 8.304], [8.095, 6.585, 2.498], [4.41, 0.777, 5.853], [4.477, 5.728, 9.755], [4.892, 8.179, 8.939], [9.472, 5.436, 4.538], [4.521, 8.368, 1.4], [10.38, 9.361, 4.089], [1.847, 6.002, 4.736], [1.988, 3.339, 0.118], [9.401, 7.423, 8.84], [9.541, 9.62, 6.459], [10.117, 3.316, 0.876], [5.534, 0.113, 3.321], [6.669, 5.266, 4.676], [5.613, 5.792, 2.042], [1.399, 0.662, 6.468], [3.84, 8.927, 6.803], [8.5, 3.844, 2.84], [8.169, 3.734, 6.422], [2.947, 3.319, 2.529], [1.736, 7.851, 9.866], [2.663, 6.896, 7.622], [3.886, 0.778, 1.408], [1.669, 4.629, 8.581], [10.48, 6.674, 6.61], [6.896, 8.027, 0.365], [2.905, 2.101, 8.46], [0.154, 2.452, 8.719], [2.72, 6.193, 1.999], [8.129, 5.49, 0.271], [9.191, 0.833, 0.519], [0.885, 0.264, 9.683], [10.405, 1.805, 3.423], [0.078, 6.868, 2.675], [5.503, 3.016, 5.791], [6.857, 10.476, 5.692], [2.79, 2.739, 6.098], [0.374, 5.713, 0.226], [0.723, 4.269, 2.963], [8.049, 1.769, 4.248], [1.361, 1.249, 1.378], [1.968, 9.131, 2.084], [5.016, 6.239, 6.716], [2.481, 0.382, 3.871], [6.461, 10.413, 10.375], [8.209, 7.872, 4.847]]}}, "structure_relaxed_by_dft": {"cubic_cell_side_angstrom": 10.483, "positions_angstrom": {"Al": [[4.353, 2.162, 7.036], [9.683, 1.062, 9.227], [2.971, 8.477, 8.321], [1.105, 2.81, 1.922], [8.433, 5.878, 9.215], [8.866, 8.474, 7.588], [2.68, 1.188, 5.21], [2.33, 4.802, 3.457], [5.13, 9.028, 10.38], [0.769, 9.591, 6.196], [6.848, 6.399, 1.187], [4.242, 2.387, 1.865], [5.444, 4.615, 3.535], [1.463, 2.374, 7.202], [0.388, 9.125, 9.479], [9.269, 3.261, 7.589], [0.441, 3.949, 9.86], [4.191, 6.856, 2.471], [7.873, 6.341, 4.22], [5.366, 6.515, 8.453]], "Hf": [[6.342, 1.895, 9.575], [8.248, 9.466, 0.485], [0.145, 7.177, 4.707], [9.49, 3.374, 4.552], [0.496, 10.276, 2.477], [8.499, 1.982, 1.966], [1.328, 7.268, 1.197], [6.327, 4.541, 6.644], [3.817, 9.724, 2.874], [8.482, 9.891, 4.622], [9.506, 5.216, 1.912], [2.632, 1.049, 10.196], [6.013, 1.43, 4.543], [3.339, 6.943, 5.609], [3.492, 4.047, 9.38], [0.757, 6.458, 8.236], [5.614, 9.61, 7.11]], "O": [[1.717, 8.265, 5.393], [4.146, 7.913, 3.913], [3.954, 5.292, 4.141], [3.457, 9.804, 9.595], [1.118, 8.881, 7.829], [5.198, 3.455, 8.184], [7.132, 8.4, 7.482], [8.178, 2.093, 8.571], [10.289, 8.915, 0.756], [6.922, 2.392, 0.891], [8.623, 10.16, 2.459], [4.458, 2.65, 0.079], [5.42, 2.907, 3.096], [9.617, 4.74, 8.586], [9.132, 9.766, 9.006], [5.361, 0.901, 8.024], [0.068, 3.059, 6.247], [6.966, 5.698, 8.293], [7.951, 6.541, 2.51], [4.334, 0.757, 5.686], [4.495, 5.669, 9.722], [4.909, 8.148, 8.835], [9.367, 5.446, 4.523], [4.414, 8.299, 1.379], [0.001, 9.482, 4.291], [1.684, 5.842, 4.843], [1.954, 3.297, 0.185], [9.394, 7.37, 9.049], [9.45, 9.772, 6.454], [9.974, 3.292, 0.887], [5.597, 0.056, 3.225], [6.57, 5.308, 4.705], [5.494, 5.712, 2.086], [1.438, 0.713, 6.371], [3.877, 8.768, 6.676], [8.349, 3.814, 2.859], [8.157, 3.743, 6.285], [2.816, 3.182, 2.649], [1.678, 7.741, 9.741], [2.596, 6.811, 7.554], [3.86, 0.699, 1.412], [1.663, 4.629, 8.563], [10.011, 7.091, 6.689], [6.813, 7.959, 0.368], [2.914, 2.132, 8.369], [0.157, 2.479, 8.606], [2.659, 6.061, 2.082], [8.011, 5.395, 0.336], [9.049, 0.882, 0.366], [0.887, 0.325, 9.482], [10.375, 1.848, 3.175], [0.018, 6.919, 2.654], [5.5, 2.964, 5.787], [6.809, 10.358, 5.662], [2.819, 2.779, 6.018], [0.333, 5.643, 0.27], [0.614, 4.239, 3.027], [8.052, 1.639, 4.198], [1.348, 1.143, 1.308], [1.974, 8.929, 2.143], [4.943, 6.077, 6.761], [2.348, 0.373, 3.731], [6.397, 10.377, 10.269], [8.323, 7.93, 4.707]]}}, "run_times": ["melt and quench on the learned potential PET-MAD-S 1.6 (with VASP's single points, to correct its pressure), 6 runs (101 atoms): 4,055 to 6,193 s each on 4 vCPUs (AMD EPYC, Intel Xeon).", "r²SCAN+rVV10 relaxation in VASP, 6 runs (101 atoms): 301 to 980 s each on 16 vCPUs (AMD EPYC).", "r²SCAN response to a field in VASP, 4 runs (101 atoms): 1,013 to 2,770 s each on 16 vCPUs (AMD EPYC, Intel Xeon).", "r²SCAN+rVV10 force constants in VASP, 4 runs (101 atoms): 649 to 679 s each on 16 vCPUs (AMD EPYC).", "r²SCAN+rVV10 elastic constants in VASP, 6 runs (101 atoms): 771 to 1,378 s each on 16 vCPUs (AMD EPYC).", "HSE06 levels in VASP, 4 runs (101 atoms): 131 to 300 s each on 16 vCPUs (AMD EPYC).", "r²SCAN optical spectrum in VASP, 4 runs (101 atoms): 551 to 977 s each on 16 vCPUs (AMD EPYC)."]}